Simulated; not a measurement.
{"formula": "PdAg8Au3", "space_group": "P2/m", "property": "relaxed structure and formation energy", "method": {"name": "r²SCAN", "program": "dft", "known_error": "On alloys and other crystals with few anions or none in our tests, it missed measured formation enthalpies by 0.05 eV per atom and volumes by 1.5% on average. Its competing phases and elements may have used any of our builds. Put on one zero, their energies agreed within 0.13 meV per atom in nine of ten, but about one magnetic run in fifty ended in another state."}, "notes": ["A learned potential took the relaxation's first steps, and DFT finished it. No distortion of lower symmetry was looked for, except any that an order of spins or orbitals brings, so the crystal may be unstable against one.", "The values with spin–orbit coupling rest on a further run, with no atom moved. All the others leave it out.", "The hull is built from a list of measured and predicted phases of these elements, in the same method. Most of those were relaxed by a learned potential and then loosely by DFT, which in a few left the potential's cell as it was.", "In our tests the cohesive energies of 22 transition metals missed by 0.4 eV per atom on average, and a compound carries its elements' errors in proportion.", "The states at the Fermi level are averaged over about 0.1 eV.", "A label such as Ag1 counts that element's sites, in the structure's order.", "The formation energy is relative to fcc Pd (ferromagnetic in r²SCAN, unlike the real metal; the moments lower that metal by about 10 meV per Pd atom), fcc Ag and fcc Au.", "Our list of phases has no other structure of this formula, so none was compared."], "structure": {"cell": {"a": 5.021, "b": 5.771, "c": 7.075, "beta": 90.63}, "sites": [["Pd", "1a", 0, 0, 0], ["Ag", "2j", 0.5, 0.2473, 0], ["Ag", "2m", 0.3315, 0, 0.332], ["Ag", "4o", 0.1657, 0.2474, 0.6692], ["Au", "1b", 0, 0.5, 0], ["Au", "2n", 0.3332, 0.5, 0.3352]], "relaxed_in": "r²SCAN", "before_relaxation": {"source": "a calculated one from the Alexandria database", "space_group": "P2/m", "cell": {"a": 5.085, "b": 5.816, "c": 7.165, "beta": 90.5}, "sites": [["Pd", "1a", 0, 0, 0], ["Ag", "2j", 0.5, 0.2482, 0], ["Ag", "2m", 0.3312, 0, 0.3316], ["Ag", "4o", 0.1656, 0.2481, 0.6692], ["Au", "1b", 0, 0.5, 0], ["Au", "2n", 0.3337, 0.5, 0.3351]]}}, "values": {"formation_energy_eV_per_atom": -0.073, "energy_above_hull_meV_per_atom": 7, "cohesive_energy_eV_per_atom": 3.18, "band_gap_eV": 0.0, "states_at_fermi_level_per_eV_per_atom": 0.25, "unenhanced_sommerfeld_coefficient_mJ_per_K2_per_mol_of_atoms": 0.59, "density_g_per_cm3": 12.64, "volume_Å3_per_atom": 17.08, "magnetic_order": "none", "formation_energy_with_spin_orbit_eV_per_atom": -0.072, "band_gap_with_spin_orbit_eV": 0.0, "states_at_fermi_level_with_spin_orbit_per_eV_per_atom": 0.25, "dimensions_of_bonding": 3, "is_polar": false, "nearest_neighbours_Å": {"Ag–Ag": 2.85, "Au–Au": 2.86, "Pd–Ag": 2.86, "Pd–Au": 2.89}, "neighbours": {"Pd": "10 Ag (2 at 2.86, 4 at 2.87 and 4 at 2.89 Å) and 2 Au at 2.89 Å [cuboctahedron]", "Ag1": "6 Ag at 2.85 to 2.92 Å, 2 Pd at 2.89 Å and 4 Au (2 at 2.90 and 2 at 2.91 Å) [cuboctahedron]", "Ag2": "1 Pd at 2.86 Å, 9 Ag (4 at 2.88, 3 at 2.90 and 2 at 2.91 Å) and 2 Au at 2.89 Å [cuboctahedron]", "Ag3": "7 Ag at 2.86 to 2.92 Å, 1 Pd at 2.87 Å and 4 Au (1 at 2.89, 1 at 2.90 and 2 at 2.91 Å) [cuboctahedron]", "Au1": "2 Pd at 2.89 Å, 2 Au at 2.89 Å and 8 Ag (4 at 2.89 and 4 at 2.90 Å) [cuboctahedron]", "Au2": "2 Au at 2.86 and 2.89 Å and 10 Ag (2 at 2.89, 2 at 2.90 and 6 at 2.91 Å) [cuboctahedron]"}, "lowest_mixture_of_other_formulas": [{"formula": "PdAg5Au2", "space_group": "Pbam", "share_of_atoms": 0.667, "formation_energy_eV_per_atom": -0.09, "structure_is_from": "Alexandria"}, {"formula": "Ag3Au", "space_group": "Pm-3m", "share_of_atoms": 0.333, "formation_energy_eV_per_atom": -0.059, "structure_is_from": "the Materials Project"}], "energy_above_that_mixture_meV_per_atom": 7}, "notes_on_the_results": {"notes": ["The relaxed crystal is itself among the listed phases, one from Alexandria.", "No lower state came from starting with parallel spins."]}, "run_times": {"relaxation_and_ground_state": ["The learned potential PET-MAD, first guess at the structure, which DFT may not use (12 atoms): 11 s on 4 vCPUs (AMD EPYC).", "r²SCAN single point, 2 runs (12 atoms): 19 s (144 k-points, light settings) and 22 s (48 k-points, spin-polarised) on 4 vCPUs (AMD EPYC).", "r²SCAN single point, 3 runs (12 atoms): from 10 s (144 k-points, spin-polarised, light settings) to 24 s (420 k-points) on 16 vCPUs (AMD EPYC), summing to 50 s.", "r²SCAN relaxation, 2 runs (12 atoms, 4 steps): 14 s (180 k-points) and 25 s (420 k-points) on 16 vCPUs (AMD EPYC).", "r²SCAN single point with band energies (12 atoms, 240 k-points, bands at 324 k-points): 23 s on 16 vCPUs (AMD EPYC).", "r²SCAN single point with density of states (12 atoms, 96 k-points, 768-point k-mesh for the density of states): 17 s on 16 vCPUs (AMD EPYC).", "r²SCAN+SOC single point with density of states (12 atoms, 96 k-points, 768-point k-mesh for the density of states): 64 s on 16 vCPUs (AMD EPYC).", "Together these used 55 vCPU-minutes."]}}